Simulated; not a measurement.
{"formula": "Sr6Pd2Au", "space_group": "P-31m", "property": "orbital make-up of the electronic states", "method": {"name": "r²SCAN, with Löwdin's projections of the states", "program": "our DFT code", "known_error": "In our tests on 61 crystals, our DFT code and VASP agreed within 0.05 eV on a centre and 1 point on a share nine times in ten, but another choice of orbitals often changes a share by 10 to 60% of itself, and typically moves a centre by 0.1 eV, or by 0.3 for an early metal's d and 0.7 for a metal's p."}, "notes": ["Our DFT code projects the states on free atoms' orbitals, made orthogonal by Löwdin's method, and our own script averages over energy, so counts and shares are approximate.", "A shell's centre is the mean energy of the middle 80% of its filled states, over all its element's atoms, and its marks are the means around their 10% and 90% points. Its count includes its share of the bonds, so a formally empty shell has one too.", "Energies are from the Fermi level, and states are counted down to −12 eV. A shell may have gaps between its marks, so its centre is a mean and needn't be a level. Weight in a distant band can pull a mark far out, and the centre too.", "Densities of states are of both spins, and are converged to about 5%, except beside narrow peaks and in dips. Those at the Fermi level are averaged over about 0.1 eV, so beside a steep edge they take in its tail.", "The rest of the states lies in shells that aren't named, such as most elements' outer s, or in no orbital, as between the atoms. Most metals' empty p shells aren't projected on, so their neighbours' counts and shares take in part of that weight.", "The empty d shell of Sr is projected on for the shares, and not for the counts.", "The d shell of Sr is wide enough to take in part of the neighbours' states, so its weight at the Fermi level can be too high.", "These states are calculated without spin–orbit coupling, which would split Au 5d."], "structure": {"cell": {"a": 7.541, "c": 7.219}, "sites": [["Sr", "6k", 0.3369, 0, 0.2401], ["Pd", "2c", "1/3", "2/3", 0], ["Au", "1b", 0, 0, 0.5]], "relaxed_in": "r²SCAN", "starting_structure": "a calculated one from the Alexandria database"}, "values": {"filled_shells": {"Pd 4d": {"electrons_per_atom": 9.8, "centre_eV": -2.81, "lower_mark_eV": -3.0, "upper_mark_eV": -2.6}, "Au 5d": {"electrons_per_atom": 9.9, "centre_eV": -4.69, "lower_mark_eV": -4.8, "upper_mark_eV": -4.6}}, "states_at_the_fermi_level_per_eV_per_atom": 0.58, "mean_states_per_eV_per_atom_in_ranges_from_the_fermi_level": {"−1.5 to 0 eV": 0.52, "−0.3 to 0 eV": 0.59, "0 to 0.3 eV": 0.39, "0 to 1.5 eV": 0.87}, "shares_at_the_fermi_level_percent": {"Sr 4d": 60, "Pd 4d": 2, "the rest": 38}, "states_at_the_fermi_level_per_eV_per_atom_of_its_element": {"Sr 4d": 0.52, "Pd 4d": 0.042, "Au 5d": 0.015}}, "ground_state": {"method": "r²SCAN", "program": "our DFT code", "energy_above_hull_meV_per_atom": 24, "magnetic_order": "none"}, "notes_on_the_results": {"notes": ["Within 1.5 eV of the Fermi level the density of states, per eV and atom and averaged over about 0.1 eV, is highest (1.49) at +1.40 eV. Within 1.5 eV of the Fermi level it is lowest (0.31) at +0.20 eV."]}, "run_times": {"this_property": ["Our DFT code, r²SCAN single point with density of states, 2 runs (9 atoms, 180 k-points, 900-point k-mesh for the density of states): 20 to 24 s each on 16 vCPUs (AMD EPYC).", "Of these, the runs added for the analysis of the shells (methods run: r²SCAN) used 6.4 vCPU-minutes.", "Of these, the runs added for the analysis of the Fermi level (methods run: r²SCAN) used 5.3 vCPU-minutes.", "A calculation may also rest on runs that weren't added for it."]}}